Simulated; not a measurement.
{"formula": "Sr2RuO5", "space_group": "Pnma", "property": "Mössbauer parameters", "of": {"nucleus": "99Ru"}, "method": {"name": "r²SCAN", "program": "dft", "known_error": "In our tests its isomer shifts missed 11 measured ones by 0.06 mm/s on average, of a range of 1.9."}, "notes": ["The parameters are for atoms at rest. Velocities are for the γ ray of 89.4 keV. The coupling is eQVzz, for the excited level's tabulated quadrupole moment Q of +231 mb (Stone, IAEA, INDC(NDS)-0833, 2021).", "The hyperfine field rests on the calculated magnetic order, leaves out its orbital and dipolar parts, which can be as large, and isn't given as a value. In our tests on two oxides, with parallel spins, it was 0.9 and 2.9 times the measured one.", "The isomer shift is against Ru metal, from the density at the nucleus by a straight line that is fitted to the measured shifts of 11 sites. Four of those are complex ions, which we calculated in salts of our own choice. We haven't compared this nucleus's calculated couplings with measured ones.", "The gradients are those of the magnetic state, whose order, uneven filling of the orbitals or slight distortion can give a site a gradient or an asymmetry that the structure's symmetry forbids.", "The gradient at Ru depends on how its open d shell is filled, which spin–orbit coupling, left out here, can change. In our tests on four salts of Fe with nearly degenerate d orbitals, the splittings were mostly 1.6 to 3 times too large.", "Where the asymmetry is near 1, the signs and Vzz's axis say little.", "The remaining notes are on the crystal's structure and ground state.", "r²SCAN can choose the wrong magnetic order, or give one to a crystal that really has none."], "caution": "The crystal's structure or ground state is in some doubt; see the notes after the results.", "values": {"sites": {"Ru": {"isomer_shift_mm_per_s": 0.33, "quadrupole_coupling_mm_per_s": 0.78, "Vzz_1e21_V_per_m2": 10.1, "asymmetry": 0.88, "Vzz_axis": "at 43° to its shortest bond (to O)", "contact_hyperfine_field_T": null}}}, "structure": {"cell": {"a": 7.058, "b": 5.542, "c": 10.857}, "sites": [["Sr", "4c", 0.0351, 0.25, 0.2062], ["Sr", "4c", 0.3136, 0.25, 0.9167], ["Ru", "4c", 0.3091, 0.25, 0.5638], ["O", "4a", 0, 0, 0], ["O", "4c", 0.2266, 0.25, 0.3971], ["O", "4c", 0.4657, 0.25, 0.6987], ["O", "8d", 0.1504, 0.0056, 0.6144]], "relaxed_in": "r²SCAN", "starting_structure": "a calculated one from the Alexandria database"}, "ground_state": {"method": "r²SCAN", "program": "dft", "energy_above_hull_meV_per_atom": 14, "magnetic_order": "antiferromagnetic"}, "notes_on_the_results": {"notes": ["At Ru the calculation gives a contact hyperfine field of size 32.4 T.", "By Löwdin's projections, Ru's d orbitals hold 5.93 electrons, and dxy + dx²−y² − (dxz + dyz)/2 − dz² is +0.13, with z along the axis of Vzz. These counts move charge from anions to cations, so they compare only between sites with like neighbours, and to about 0.03 electron. A positive imbalance makes Vzz more positive, but uneven p orbitals, which aren't counted, often outweigh it.", "The remaining notes are on the crystal's structure and ground state.", "In its magnetic order, a distortion shifts atoms by up to 0.01 Å, which is averaged out in the structure that is given.", "Without a U, the gap in r²SCAN of a compound with moments on an open d shell can be several times too narrow.", "The ground state leaves out spin–orbit coupling, which is strong on Ru, and can change or remove the moments, and with them the order and any gap."]}, "run_times": {"this_property": ["r²SCAN single point with electric field gradients (64 atoms, 54 k-points, spin-polarised): 1.9 min on 16 vCPUs (AMD EPYC).", "r²SCAN single point (64 atoms, 54 k-points, spin-polarised): 2.8 min on 16 vCPUs (AMD EPYC).", "Together these used 75 vCPU-minutes."]}}